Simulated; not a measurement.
{"formula": "Y3Mg3Ag2Al", "space_group": "P-62m", "property": "orbital make-up of the electronic states", "method": {"name": "r²SCAN, with Löwdin's projections of the states", "program": "our DFT code", "known_error": "In our tests on 61 crystals, our DFT code and VASP agreed within 0.05 eV on a centre and 1 point on a share nine times in ten, but another choice of orbitals often changes a share by 10 to 60% of itself, and typically moves a centre by 0.1 eV, or by 0.3 for an early metal's d and 0.7 for a metal's p."}, "notes": ["Our DFT code projects the states on free atoms' orbitals, made orthogonal by Löwdin's method, and our own script averages over energy, so counts and shares are approximate.", "A shell's centre is the mean energy of the middle 80% of its filled states, over all its element's atoms, and its marks are the means around their 10% and 90% points. Its count includes its share of the bonds, so a formally empty shell has one too.", "Energies are from the Fermi level, and states are counted down to −12 eV, or −17 for Y 4d and Al 3p. A shell may have gaps between its marks, so its centre is a mean and needn't be a level. Weight in a distant band can pull a mark far out, and the centre too.", "Densities of states are of both spins, and are converged to about 5%, except beside narrow peaks and in dips. Those at the Fermi level are averaged over about 0.1 eV, so beside a steep edge they take in its tail.", "The rest of the states lies in shells that aren't named, such as most elements' outer s, or in no orbital, as between the atoms. Most metals' empty p shells aren't projected on, so their neighbours' counts and shares take in part of that weight.", "The d shell of Y is wide enough to take in part of the neighbours' states, so its weight in the filled states and at the Fermi level can be too high."], "values": {"filled_shells": {"Y 4d": {"electrons_per_atom": 2.2, "centre_eV": -1.56, "lower_mark_eV": -4.6, "upper_mark_eV": -0.2}, "Ag 4d": {"electrons_per_atom": 9.7, "centre_eV": -5.26, "lower_mark_eV": -5.4, "upper_mark_eV": -5.0}, "Al 3p": {"electrons_per_atom": 3.3, "centre_eV": -2.02, "lower_mark_eV": -4.4, "upper_mark_eV": -0.4}}, "states_at_the_fermi_level_per_eV_per_atom": 0.65, "mean_states_per_eV_per_atom_in_ranges_from_the_fermi_level": {"−1.5 to 0 eV": 0.6, "−0.3 to 0 eV": 0.63, "0 to 0.3 eV": 0.7, "0 to 1.5 eV": 0.68}, "shares_at_the_fermi_level_percent": {"Y 4d": 55, "Al 3p": 12, "Ag 4d": 1, "the rest": 31}, "states_at_the_fermi_level_per_eV_per_atom_of_its_element": {"Y 4d": 1.08, "Ag 4d": 0.042, "Al 3p": 0.74}}, "structure": {"cell": {"a": 7.652, "c": 4.202}, "sites": [["Y", "3f", 0.4142, 0, 0], ["Mg", "3g", 0.7547, 0, 0.5], ["Ag", "2d", "1/3", "2/3", 0.5], ["Al", "1a", 0, 0, 0]], "relaxed_in": "r²SCAN", "starting_structure": "a calculated one from the Open Quantum Materials Database"}, "ground_state": {"method": "r²SCAN", "program": "our DFT code", "energy_above_hull_meV_per_atom": 50, "magnetic_order": "none"}, "notes_on_the_results": {"notes": ["Within 1.5 eV of the Fermi level the density of states, per eV and atom and averaged over about 0.1 eV, is highest (1.02) at the upper end of that range. Within 1.5 eV of the Fermi level it is lowest (0.32) at the lower end of that range."]}, "run_times": {"this_property": ["Our DFT code, r²SCAN single point with density of states (9 atoms, 324 k-points, 1,600-point k-mesh for the density of states): 21 s on 16 vCPUs (AMD EPYC)."]}}